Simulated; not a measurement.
{"formula": "LaY6Sc", "space_group": "P4/mmm", "property": "altermagnetism and spin splitting", "method": {"name": "r²SCAN", "program": "dft", "known_error": "Its classing of a given order agreed with a second analysis for all 137 antiferromagnets in our tests, so it is as sure as the calculated order and structure."}, "notes": ["The remaining notes are on the crystal's structure and ground state.", "r²SCAN can give a metal moments that are too large, or that the real one lacks, and can choose the wrong order."], "values": {"is_altermagnet": false, "largest_spin_moment_within_a_sphere_μB": 0.81}, "structure": {"cell": {"a": 5.229, "c": 9.687}, "sites": [["La", "1a", 0, 0, 0], ["Y", "1c", 0.5, 0.5, 0], ["Y", "1d", 0.5, 0.5, 0.5], ["Y", "4i", 0, 0.5, 0.2556], ["Sc", "1b", 0, 0, 0.5]], "relaxed_in": "r²SCAN", "starting_structure": "a calculated one from the Alexandria database"}, "ground_state": {"method": "r²SCAN", "program": "dft", "energy_above_hull_meV_per_atom": 66, "magnetic_order": "antiferromagnetic"}, "notes_on_the_results": {"notes": ["In the calculated order, spins are parallel out to 8.27 Å, and opposed in all of the Sc–Sc pairs at 9.69 Å and in all of the Y2–Y2 pairs at 9.69 Å. An element's sites are numbered as they come in the structure. The real crystal's pattern can be another.", "It isn't an altermagnet, since a translation takes one spin's atoms to the other's, which makes the two spins' bands the same at every k-point. None of the orders that were searched is one."]}}